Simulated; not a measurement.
{"formula": "AgNiPd2O6", "space_group": "C2/m", "property": "magnetic moments under pressure", "method": {"name": "r²SCAN+U (U = 2.4 eV on Ni), from cells of slightly less and more volume with the shape and atoms relaxed, at 0 K", "program": "dft", "known_error": "In our tests of r²SCAN on three strongly magnetic metals, the net moment's fall with pressure was within 12% of the measured one in two of them, but three times too small in YFe₂, and in 29 crystals whose d ln m/d ln V was 1 or more, another meta-GGA found no magnetic order in half, and typically differed by a factor of two in the rest."}, "notes": ["The remaining notes are on the crystal's structure and ground state.", "r²SCAN+U can choose the wrong magnetic order, or give one to a crystal that really has none."], "caution": "The crystal's structure or ground state is in some doubt; see the notes after the results.", "values": {"log_moment_slope_with_log_volume": -0.16, "hydrostatic_bulk_modulus_GPa": 64.9}, "structure": {"cell": {"a": 5.223, "b": 8.906, "c": 5.915, "beta": 106.85}, "sites": [["Ag", "2a", 0, 0, 0], ["Ni", "2d", 0, 0.5, 0.5], ["Pd", "4h", 0, 0.1668, 0.5], ["O", "4i", 0.2089, 0, 0.6897], ["O", "8j", 0.2215, 0.3427, 0.6727]], "relaxed_in": "r²SCAN+U (U = 2.4 eV on Ni)", "starting_structure": "a calculated one, made by putting other elements into a structure from the Materials Project or the Crystallography Open Database and relaxing it with the learned potential PET-OMat"}, "ground_state": {"method": "r²SCAN+U", "program": "dft", "energy_above_hull_meV_per_atom": 44, "magnetic_order": "ferromagnetic", "kind_of_order_is_decided_in_this_method": false}, "notes_on_the_results": {"notes": ["With 2% less and more volume (steps of 0.02 in ln V), and the shape and atoms relaxed, in the same magnetic order, the pressure changes by +1.45 and −1.15 GPa, which is a bulk modulus of 64.9 GPa. Each 1% of volume changes a by 0.16%, b by 0.11% and c by 0.35%, and the angles too.", "The integral of the spin density's size, which is 0.17 μB per atom, changes by +0.53% when squeezed and by −0.12% when stretched, so d ln m/d ln V is −0.16. The net moment doesn't change.", "The remaining notes are on the crystal's structure and ground state.", "The magnetic order is undecided, since the lowest states are too close to rank with confidence.", "The gap depends on the order: in r²SCAN+U and on the same k-points, another state, with opposed spins and no net moment, has a gap of 0.40 eV.", "The crystal comes out as a metal with its U, which suits insulators: a U favours moments, and an order of charges or orbitals that would open a gap can be missed."]}, "run_times": {"this_property": ["r²SCAN+U relaxation in a fixed cell, 9 runs (10 atoms, 648 k-points, spin-polarised): from 32 s (2 steps) to 66 s (3 steps) on 16 vCPUs (AMD EPYC), summing to 7.2 min."]}}